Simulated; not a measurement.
{"formula": "Lu3Ir3Ga8", "space_group": "Immm", "property": "Bader charges", "method": {"name": "r²SCAN, with Bader's analysis of the density", "program": "our DFT code", "known_error": "In our tests on over 100 crystals, our DFT code's and VASP's mean charges of an element differed by 0.01 e in the median, and by about 0.3 e at most, in perchlorates, where our DFT code's match a calculation with all the electrons."}, "notes": ["Sites are numbered by element in the order of the structure's list, and are given only where an element's atoms differ by 0.05 e or more.", "A Bader charge is not an oxidation state: in a salt it's usually smaller, and in an alloy it also counts how the atoms share the space.", "Our own script averages the atoms' charges, and gives any maximum of the density on a bond between two like atoms of a non-metal or metalloid to those atoms.", "Electrons between the atoms, as in an electride, count as an atom's unless the density has a maximum there.", "The values leave out spin–orbit coupling."], "structure": {"cell": {"a": 4.122, "b": 9.687, "c": 12.214}, "sites": [["Lu", "2a", 0, 0, 0], ["Lu", "4i", 0, 0, 0.3328], ["Ir", "2d", 0.5, 0, 0.5], ["Ir", "4h", 0, 0.2236, 0.5], ["Ga", "8l", 0, 0.2848, 0.1241], ["Ga", "8l", 0, 0.3715, 0.3287]], "relaxed_in": "r²SCAN", "starting_structure": "a calculated one from the Materials Project"}, "values": {"mean_charges_e": {"Lu": 1.67, "Ir": -1.32, "Ga": -0.13}, "charges_of_unlike_sites_e": {"Ir1": -1.13, "Ir2": -1.42, "Ga1": 0.07, "Ga2": -0.34}, "mean_basin_volumes_Å3": {"Lu": 14.8, "Ir": 21.4, "Ga": 16.9}}, "ground_state": {"method": "r²SCAN", "program": "our DFT code", "energy_above_hull_meV_per_atom": 73, "magnetic_order": "none"}, "run_times": {"this_property": ["Our DFT code, r²SCAN single point with Bader charges (14 atoms, 375 k-points): 26 s on 16 vCPUs (AMD EPYC)."]}}